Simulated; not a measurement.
{"formula": "BaMoO4", "space_group": "Pnma", "property": "phonon spectrum", "method": {"name": "harmonic phonons by finite displacements in r²SCAN", "program": "Our DFT code for the forces and phonopy 4.13 for the interpolation, with our own scripts for the force constants and sums", "known_error": "In our tests of r²SCAN, 11 of 136 crystals with a measured structure had an imaginary mode, and in 7 crystals whose lowest mode was at 20i to 73i cm⁻¹, VASP's lay within 9 cm⁻¹ of it."}, "notes": ["The force constants are from frozen waves at 8 distinct wavevectors, on a superlattice that is at least 11 Å across.", "The LO–TO splitting is from Born charges and ε∞ found by perturbation theory in our DFT code with r²SCAN.", "The optical frequencies at Γ are without the shift of the longitudinal modes.", "The zone's boundary is listed only where a wave doubles the cell.", "The dispersion's lines are in the reciprocal axes of the conventional cell, and run from Γ up to the wave that doubles the primitive cell. A point with * is interpolated, which is least sure for the lowest branches, and can make a real mode imaginary. At ζ = 0 the longitudinal modes have their shift for that direction.", "A negative frequency is an imaginary one.", "Wavevectors q are in the reciprocal axes of the conventional cell.", "The remaining notes are on the crystal's structure and ground state.", "In a wide-gap oxide of Ti, V, Nb, Ta, Mo or W, the gap in r²SCAN is typically 0 to 15% below the measured edge of absorption, by our tests."], "caution": "Some of these results are doubtful; see the notes after them.", "structure": {"cell": {"a": 9.087, "b": 5.952, "c": 7.575}, "sites": [["Ba", "4c", 0.1812, 0.25, 0.1612], ["Mo", "4c", 0.0551, 0.25, 0.6866], ["O", "4c", 0.1896, 0.25, 0.5201], ["O", "4c", 0.3752, 0.25, 0.9008], ["O", "8d", 0.0764, 0.0057, 0.8179]], "relaxed_in": "r²SCAN", "starting_structure": "a guess, made by putting other elements into another crystal's structure, and relaxing or resizing it with learned potentials"}, "values": {"has_imaginary_modes": true, "most_imaginary_frequency_cm-1": -58, "most_imaginary_at": "Γ", "highest_frequency_cm-1": 939, "optical_frequencies_at_gamma_cm-1": [-58, -55, -25, -6, 19, 37, 44, 53, 56, 73, 74, 82, 82, 86, 87, 93, 97, 101, 105, 108, 109, 113, 116, 117, 131, 141, 143, 147, 152, 158, 163, 179, 187, 290, 296, 307, 310, 312, 320, 322, 324, 324, 330, 332, 341, 344, 346, 348, 354, 355, 356, 357, 389, 816, 817, 834, 834, 834, 839, 846, 847, 855, 878, 887, 911, 922, 924, 927, 927], "highest_longitudinal_frequency_at_gamma_cm-1": 939, "frequencies_at_zone_boundary_cm-1": {"q = (1/2, 0, 0)": [-55, -55, 15, 15, 28, 28, 35, 35, 46, 46, 57, 57, 69, 69, 70, 70, 84, 84, 94, 94, 101, 101, 111, 111, 127, 127, 129, 129, 135, 135, 154, 154, 165, 165, 185, 185, 301, 301, 303, 303, 311, 311, 320, 320, 328, 328, 336, 336, 342, 342, 352, 352, 366, 366, 379, 379, 816, 816, 836, 836, 838, 838, 850, 850, 871, 871, 920, 920, 923, 923, 933, 933], "q = (0, 0, 1/2)": [-45, -45, -25, -25, 20, 20, 39, 39, 52, 52, 73, 73, 73, 73, 82, 82, 83, 83, 98, 98, 102, 102, 109, 109, 118, 118, 119, 119, 137, 137, 156, 156, 174, 174, 175, 175, 296, 296, 307, 307, 315, 315, 326, 326, 329, 329, 334, 334, 345, 345, 353, 353, 358, 358, 371, 371, 818, 818, 834, 834, 841, 841, 848, 848, 889, 889, 898, 898, 923, 923, 935, 935], "q = (1/2, 0, 1/2)": [-44, -44, -26, -26, 36, 36, 46, 46, 52, 52, 65, 65, 65, 65, 71, 71, 97, 97, 99, 99, 107, 107, 111, 111, 122, 122, 127, 127, 129, 129, 152, 152, 170, 170, 171, 171, 302, 302, 306, 306, 307, 307, 313, 313, 333, 333, 339, 339, 345, 345, 349, 349, 364, 364, 381, 381, 818, 818, 834, 834, 843, 843, 849, 849, 863, 863, 912, 912, 925, 925, 937, 937], "q = (0, 1/2, 1/2)": [-19, -19, -13, -13, 54, 54, 61, 61, 64, 64, 72, 72, 78, 78, 83, 83, 88, 88, 96, 96, 116, 116, 121, 121, 132, 132, 135, 135, 138, 138, 158, 158, 159, 159, 173, 173, 288, 288, 303, 303, 309, 309, 321, 321, 334, 334, 341, 341, 342, 342, 344, 344, 358, 358, 366, 366, 828, 828, 829, 829, 850, 850, 865, 865, 871, 871, 897, 897, 922, 922, 933, 933], "q = (1/2, 1/2, 0)": [-18, -18, -18, -18, 43, 43, 43, 43, 60, 60, 60, 60, 78, 78, 78, 78, 99, 99, 99, 99, 116, 116, 116, 116, 137, 137, 137, 137, 154, 154, 154, 154, 162, 162, 162, 162, 299, 299, 299, 299, 311, 311, 311, 311, 333, 333, 333, 333, 344, 344, 344, 344, 363, 363, 363, 363, 840, 840, 840, 840, 844, 844, 844, 844, 893, 893, 893, 893, 924, 924, 924, 924], "q = (0, 1/2, 0)": [-1, -1, 23, 23, 34, 34, 52, 52, 60, 60, 66, 66, 75, 75, 84, 84, 94, 94, 97, 97, 106, 106, 121, 121, 127, 127, 142, 142, 142, 142, 157, 157, 163, 163, 170, 170, 293, 293, 308, 308, 310, 310, 318, 318, 324, 324, 334, 334, 347, 347, 348, 348, 355, 355, 368, 368, 829, 829, 835, 835, 850, 850, 859, 859, 885, 885, 891, 891, 923, 923, 925, 925], "q = (1/2, 1/2, 1/2)": [24, 24, 24, 24, 56, 56, 56, 56, 66, 66, 66, 66, 78, 78, 78, 78, 92, 92, 92, 92, 119, 119, 119, 119, 122, 122, 122, 122, 157, 157, 157, 157, 166, 166, 166, 166, 299, 299, 299, 299, 313, 313, 313, 313, 332, 332, 332, 332, 345, 345, 345, 345, 363, 363, 363, 363, 831, 831, 831, 831, 849, 849, 849, 849, 891, 891, 891, 891, 926, 926, 926, 926]}, "dispersion_cm-1": {"(ζ, 0, 0)": {"ζ = 0": [-58, -55, -25, -6, 0, 0, 0, 19, 37, 44, 53, 58, 73, 74, 82, 86, 87, 91, 93, 97, 101, 105, 109, 113, 116, 117, 121, 131, 141, 143, 147, 152, 158, 179, 187, 190, 290, 296, 307, 310, 312, 320, 322, 324, 324, 330, 332, 342, 344, 346, 348, 355, 356, 357, 376, 389, 816, 817, 833, 834, 835, 839, 846, 855, 865, 887, 911, 921, 924, 927, 927, 937], "ζ = 1/12*": [-58, -55, -24, -8, 7, 7, 10, 22, 37, 44, 53, 58, 71, 75, 81, 84, 89, 90, 94, 96, 101, 106, 109, 112, 116, 117, 122, 131, 142, 142, 146, 152, 158, 179, 186, 189, 290, 297, 306, 310, 312, 319, 322, 325, 325, 329, 332, 338, 344, 348, 348, 356, 356, 357, 375, 389, 816, 817, 834, 835, 835, 839, 846, 855, 865, 886, 912, 921, 924, 926, 928, 937], "ζ = 1/4*": [-58, -53, -16, -14, 19, 21, 28, 35, 39, 45, 53, 57, 65, 75, 76, 78, 85, 91, 94, 95, 102, 107, 110, 111, 117, 121, 126, 131, 141, 142, 149, 152, 157, 180, 181, 188, 294, 298, 305, 309, 311, 319, 321, 322, 325, 328, 332, 335, 342, 349, 349, 355, 360, 365, 373, 387, 816, 816, 834, 836, 836, 838, 847, 854, 866, 881, 915, 921, 924, 925, 929, 936], "ζ = 1/2": [-55, -55, 15, 15, 28, 28, 35, 35, 46, 46, 57, 57, 69, 69, 70, 70, 84, 84, 94, 94, 101, 101, 111, 111, 127, 127, 129, 129, 135, 135, 154, 154, 165, 165, 185, 185, 301, 301, 303, 303, 311, 311, 320, 320, 328, 328, 336, 336, 342, 342, 352, 352, 366, 366, 379, 379, 816, 816, 836, 836, 838, 838, 850, 850, 871, 871, 920, 920, 923, 923, 933, 933]}, "(0, ζ, 0)": {"ζ = 0": [-55, -35, -25, -6, 0, 0, 0, 19, 37, 44, 53, 56, 73, 74, 82, 83, 86, 87, 97, 101, 105, 108, 109, 113, 116, 117, 131, 138, 141, 143, 147, 152, 158, 163, 179, 192, 290, 296, 310, 312, 318, 320, 322, 324, 324, 330, 332, 341, 344, 346, 348, 354, 355, 356, 357, 389, 817, 833, 834, 835, 839, 846, 847, 855, 878, 887, 897, 911, 922, 924, 927, 927], "ζ = 1/4*": [-29, -15, 14, 18, 25, 28, 36, 40, 49, 55, 58, 64, 70, 74, 75, 85, 94, 96, 97, 101, 107, 111, 114, 115, 122, 126, 132, 133, 136, 140, 154, 155, 162, 162, 169, 185, 290, 299, 305, 311, 316, 317, 320, 324, 325, 326, 332, 337, 344, 346, 347, 351, 354, 355, 356, 384, 825, 828, 836, 836, 843, 845, 854, 861, 881, 881, 896, 903, 922, 924, 926, 926], "ζ = 1/2": [-1, -1, 23, 23, 34, 34, 52, 52, 60, 60, 66, 66, 75, 75, 84, 84, 94, 94, 97, 97, 106, 106, 121, 121, 127, 127, 142, 142, 142, 142, 157, 157, 163, 163, 170, 170, 293, 293, 308, 308, 310, 310, 318, 318, 324, 324, 334, 334, 347, 347, 348, 348, 355, 355, 368, 368, 829, 829, 835, 835, 850, 850, 859, 859, 885, 885, 891, 891, 923, 923, 925, 925]}, "(0, 0, ζ)": {"ζ = 0": [-58, -55, -25, -6, 0, 0, 0, 19, 37, 44, 53, 56, 73, 81, 82, 83, 86, 87, 93, 97, 101, 105, 108, 109, 113, 116, 117, 141, 143, 147, 152, 158, 163, 170, 182, 187, 296, 303, 307, 310, 312, 320, 322, 324, 328, 330, 332, 341, 344, 346, 348, 354, 355, 356, 357, 389, 816, 817, 833, 835, 839, 846, 847, 855, 878, 887, 897, 913, 922, 924, 927, 939], "ζ = 1/4*": [-53, -44, -32, -21, 10, 23, 27, 28, 46, 53, 55, 62, 75, 77, 80, 82, 89, 91, 96, 96, 98, 108, 109, 109, 112, 113, 118, 133, 136, 148, 153, 157, 164, 169, 180, 187, 298, 301, 304, 306, 316, 316, 319, 328, 328, 332, 335, 336, 341, 346, 352, 354, 355, 357, 360, 384, 816, 817, 833, 837, 837, 844, 846, 854, 878, 892, 896, 908, 922, 924, 930, 939], "ζ = 1/2": [-45, -45, -25, -25, 20, 20, 39, 39, 52, 52, 73, 73, 73, 73, 82, 82, 83, 83, 98, 98, 102, 102, 109, 109, 118, 118, 119, 119, 137, 137, 156, 156, 174, 174, 175, 175, 296, 296, 307, 307, 315, 315, 326, 326, 329, 329, 334, 334, 345, 345, 353, 353, 358, 358, 371, 371, 818, 818, 834, 834, 841, 841, 848, 848, 889, 889, 898, 898, 923, 923, 935, 935]}}, "density_of_states": {"bin_width_cm-1": 50, "percent_of_modes": [8, 17, 14, 8, 0, 3, 19, 7, 0, 0, 0, 0, 0, 0, 0, 0, 9, 6, 7], "percent_imaginary": 3.2}, "mean_frequency_cm-1": null, "zero_point_energy_meV_per_atom": null, "vibrational_entropy_J_per_K_mol_atoms": null, "isochoric_heat_capacity_J_per_K_mol_atoms": null}, "measured": ["Measured on BaMoO4 (I41/a): highest zone-centre phonon 892 cm⁻¹ (spontaneous Raman)."], "ground_state": {"method": "r²SCAN", "program": "our DFT code", "energy_above_hull_meV_per_atom": 41, "magnetic_order": "none"}, "notes_on_the_results": {"notes": ["There are imaginary modes at 7 of the 8 wavevectors that were calculated. The lowest calculated mode is 58i cm⁻¹ at Γ. It has 74% of its kinetic energy on O and 19% on Ba. O moves furthest. So the crystal would distort at 0 K, unless zero-point motion prevents it. Heat can make such a structure stable, which harmonic phonons can't show.", "The sums over the modes don't count as values, since they need every mode to be real. With every imaginary mode, which is 3.2% of all, taken as a real one of the same size, the sums over the zone give a mean frequency of 334 cm⁻¹, a zero-point energy of 62.0 meV per atom, and at 298 K an entropy of 29.5 and a heat capacity of 19.3 J/(K·mol of atoms). The lowest gap in the spectrum runs from 192 to 288 cm⁻¹.", "The remaining notes are on the crystal's structure and ground state.", "The crystal lies 41 meV per atom above another structure of this formula, a measured one (COD 2300459) in space group I4_1/a."]}, "run_times": {"this_property": ["Our DFT code, r²SCAN single point (24 atoms, 32 k-points): 22 s on 4 vCPUs (AMD EPYC).", "Our DFT code, r²SCAN single point, 93 runs: from 6 s (24 atoms, 32 k-points) to 83 s (48 atoms, 16 k-points) on 16 vCPUs (AMD EPYC), summing to 25 min.", "Our DFT code, r²SCAN DFPT permittivity and Born charges with their ground state (24 atoms, 24 k-points, further k-points of its own for the field's response): 17 s on 16 vCPUs (AMD EPYC).", "phonopy, phonon spectrum and thermal properties from given force constants (24 atoms): 4 s on 4 vCPUs (AMD EPYC).", "phonopy, phonon density of states from given force constants (24 atoms): 3 s on 4 vCPUs (AMD EPYC).", "phonopy, phonon dispersion from given force constants (24 atoms): 2 s on 4 vCPUs (AMD EPYC).", "Together these used 6.8 vCPU-hours."]}}